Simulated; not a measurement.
{"formula": "Nb2IrS6", "space_group": "C2/m", "property": "electric field gradients and quadrupole couplings", "method": {"name": "r²SCAN+rVV10", "program": "dft", "known_error": "These runs use's own PAW data, which differ from the ground state's."}, "notes": ["The gradients are for atoms at rest. Vzz is the tensor's principal value of largest size. A coupling is the size of eQVzz/h, for the isotope's tabulated quadrupole moment Q (Stone, IAEA, INDC(NDS)-0833, 2021). A site's number counts its element's sites in the structure's order.", "Spin–orbit coupling is left out, which can move the gradients at and beside Ir. In our tests it moved some heavy elements' by next to nothing, and Bi's in Bi₂Se₃ by over half."], "caution": "Some of these results are doubtful; see the notes after them.", "values": {"sites": {"Ir": {"Vzz_1e21_V_per_m2": 11.3, "asymmetry": 0.11, "Vzz_axis": "at 75° to its shortest bond (to S)", "isotope": "191Ir", "quadrupole_coupling_size_MHz": 222, "highest_NQR_line_MHz": 111}, "Nb": {"Vzz_1e21_V_per_m2": -8.5, "asymmetry": 0.61, "isotope": "93Nb", "quadrupole_coupling_size_MHz": 65.8, "highest_NQR_line_MHz": 10.6}, "S1": {"Vzz_1e21_V_per_m2": 14.4, "asymmetry": 0.18, "isotope": "33S", "quadrupole_coupling_size_MHz": 24.1, "highest_NQR_line_MHz": 12.1}, "S2": {"Vzz_1e21_V_per_m2": 1.6, "asymmetry": 0.75, "isotope": "33S", "quadrupole_coupling_size_MHz": 2.69, "highest_NQR_line_MHz": 1.47}, "S3": {"Vzz_1e21_V_per_m2": -13.6, "asymmetry": 0.29, "isotope": "33S", "quadrupole_coupling_size_MHz": 22.8, "highest_NQR_line_MHz": 11.6}}}, "structure": {"cell": {"a": 12.264, "b": 3.412, "c": 9.659, "beta": 119.34}, "sites": [["Ir", "2a", 0, 0, 0], ["Nb", "4i", 0.3468, 0, 0.6946], ["S", "4i", -0.0076, 0, 0.2467], ["S", "4i", 0.3225, 0, 0.4139], ["S", "4i", 0.3446, 0, 0.9382]], "relaxed_in": "r²SCAN+rVV10", "starting_structure": "a calculated one from the Alexandria database"}, "ground_state": {"method": "r²SCAN+rVV10", "program": "dft", "energy_above_hull_meV_per_atom": 71, "magnetic_order": "none"}, "notes_on_the_results": {"notes": ["By Löwdin's projections in the DFT code, Ir's d orbitals hold 7.78 electrons, and dxy + dx²−y² − (dxz + dyz)/2 − dz² is +0.02, with z along the axis of Vzz. These counts move charge from anions to cations, so they compare only between sites with like neighbours, and to about 0.03 electron. A positive imbalance makes Vzz more positive, but uneven p orbitals, which aren't counted, often outweigh it.", "The gradient at Ir is less sure than the known error says.", "At Nb, S1, S2 and S3, a coarser mesh of k-points may change the gradient by up to a quarter, or by 0.04 × 10²¹ V/m² where it is small."]}, "run_times": {"this_property": ["r²SCAN+rVV10 single point with electric field gradients (9 atoms, 2,500 k-points): 29 s on 16 vCPUs (Intel Xeon).", "r²SCAN+rVV10 single point with electric field gradients on a coarser k-mesh as a check (9 atoms, 1,152 k-points): 58 s on 4 vCPUs (Intel Xeon).", "r²SCAN+rVV10 single point (9 atoms, 480 k-points): 12 s on 16 vCPUs (AMD EPYC).", "Together these used 15 vCPU-minutes."]}}